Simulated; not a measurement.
{"formula": "LaCoTeO6", "space_group": "P312", "property": "barrier to an ion's migration", "of": {"ion": "La", "charge": 3, "mechanism": "vacancy", "path": "the easiest"}, "method": {"name": "r²SCAN+U (U = 2.3 eV on Co) in a supercell, on paths from nudged elastic bands in the learned potential PET-MAD", "program": "The DFT code, with UPET 0.3.1 and ASE 3.30 for the paths", "known_error": ""}, "notes": ["The barrier is the least energy, above the lowest form of one isolated vacancy, at which the hops that were found join into an endless path. The energy to make the vacancy, its binding to other defects, and zero-point motion are left out.", "The supercell has 54 atoms and repeats every 8.8 Å, with the crystal's lattice held. The vacancy is made by removing La³⁺, against a uniform background charge, so no polaron goes with it. A real vacancy may take a lower charge than that.", "The potential's own figures and the size corrections come from structures that the learned potential PET-MAD relaxed and DFT didn't. The potential was trained on r²SCAN, and has no notion of charge.", "Each energy has its own size correction, for the strain between the defect and its periodic copies, which the potential finds in a cell of 324 atoms. By a sum over point charges, the charge's interaction with its copies makes the barrier too high by about 6.1 eV divided by the static permittivity, which wasn't calculated.", "Fixed settings of the search for hops, unless a run says otherwise: BFGS relaxes the defect's forms to 0.015 eV/Å or for 150 steps, whichever comes first. Each hop is first relaxed halfway along, in up to 5 of the roomiest ways past the atoms in between. Only hops that may bear on a barrier, and a few more, get a band, by one of those ways. Another way gets one only if its middle lies below that band's top, so a lower way can be missed. A band starts with 5 to 9 images between its ends, and has springs of 1 eV/Å² and the improved tangent. FIRE moves it to 0.3 eV/Å or for 25 steps, and then, with its top image climbing and looser limits for the others, to 0.04 eV/Å or for 80 steps. A band that passes a resting place is split there. A top image that hasn't settled is then moved on its own, by BFGS. A hop is given up if its ends relax to other places, if over 0.12 eV/Å is left on its top image, or if an atom jumps over 2.2 Å between images. In a larger cell BFGS relaxes each form and saddle to 0.01 eV/Å or for 110 steps, with a saddle kept from moving along its unstable mode, or along its band if none is found. It counts as lost there if its fastest atom's distance to one of its 4 nearest neighbours changes by over 0.3 Å. Any band still running 120 minutes into the search is stopped, and so is any relaxation at 180 minutes.", "Fixed settings of the denser bands in PET-MAD: up to 12 hops that still have no saddle, and may decide the easiest path or the barrier that was asked for, get such bands from two starts, and keep the lower. Those have 7 to 35 images between their ends, whatever number the run has set, and springs of 5 eV/Å². FIRE moves them whole for up to 250 steps, and only then do their top images climb, by BFGS. They are given up 220 minutes into the search, and in this potential the search's other two limits on time are 180 minutes longer than usual.", "Fixed settings of DFT's correction of a hop: it takes up to 10 quasi-Newton steps, which start from the potential's force constants and move no atom over 0.2 Å. They end once the next is predicted to change the energy by under 0.02 eV, or 0.06 after the last that is allowed, and that change is added. A saddle whose first forces reach 0.15 eV/Å (rms) is also tested by a step off it, if any step is left.", "The values leave out spin–orbit coupling.", "The remaining notes are on the crystal's structure and ground state.", "In a compound of low-spin Fe, Co or Ni without moments, the gap in r²SCAN+U can be too wide as well as too narrow."], "caution": "Some of these results are doubtful; see the notes after them.", "structure": {"cell": {"a": 5.055, "c": 5.265}, "sites": [["La", "1a", 0, 0, 0], ["Co", "1d", "1/3", "2/3", 0.5], ["Te", "1f", "2/3", "1/3", 0.5], ["O", "6l", 0.0017, 0.3734, 0.7042]], "relaxed_in": "r²SCAN+U (U = 2.3 eV on Co)", "starting_structure": "a calculated one from the Alexandria database"}, "values": {"barrier_eV": 2.56, "path_crosses_the_crystal": "in the ab plane", "hops_calculated_in_DFT": [{"between": "two La sites", "length_Å": 5.05, "direction": "along a", "saddle_above_the_lowest_form_eV": 2.56}], "neighbours_of_the_moving_ion": {"at_the_limiting_saddle": "3 O at 2.19 to 2.32 Å, 3 more O at 2.62 to 2.80 Å and 2 Co at 3.02 Å", "nearest_other_atom_there": "O at 3.13 Å", "nearest_O_there_had_they_not_moved": "1.66 to 2.10 Å", "nearest_O_when_it_is_on_its_lattice_site": "6 at 2.44 Å"}, "size_correction_in_the_barrier_eV": -0.4, "by_the_learned_potential_alone": {"barrier_eV": 2.32, "energies_along_the_limiting_hop_without_size_correction_eV": [0.0, 0.41, 1.53, 2.42, 2.71, 2.61, 2.72, 2.41, 1.48, 0.36, 0.0], "limiting_hop_bows_by_Å": 0.8}}, "ground_state": {"method": "r²SCAN+U", "program": "dft", "energy_above_hull_meV_per_atom": 0, "magnetic_order": "none"}, "notes_on_the_results": {"notes": ["In the potential, and before any correction for the cell's size, the limiting hop has a resting place on the way, 0.11 eV below the saddle.", "On the potential's vacancy and saddle, r²SCAN+U found forces of 0.36 eV/Å (rms). Relaxing them in r²SCAN+U moved atoms by up to 0.06 Å. That took 1 step for the vacancy and 2 steps for the saddle.", "No barrier is given for all three directions, since the search in the learned potential found no path in all three directions among the hops of up to 6.2 Å that it screened. It dropped 1 of those, for lying over about 5 eV halfway or for sliding to another resting place. Longer hops weren't tried.", "In the supercell the potential has 2.72 eV for the saddle that limits its own easiest path, and on the same structures, with no atom moved, a second potential, PET-OMat, has 2.57 eV.", "The search follows a limited number of forms and hops, and can miss a lower path. Of 2 candidate hops, 1 was followed to a saddle."]}, "run_times": {"this_property": ["The learned potential PET-MAD, relaxations and nudged elastic bands for a vacancy's hops, then single points of the smaller cell in PET-OMat (53 atoms, at least 1 path, minima and saddles relaxed again with 323 atoms): 3.5 min on 16 vCPUs (AMD EPYC).", "The learned potential PET-MAD, finite-difference Hessian to precondition DFT's steps, 2 runs (53 atoms): 42 to 45 s each on 4 vCPUs (AMD EPYC).", "r²SCAN+U single point, 6 runs (53 atoms, 1 k-point, charged cell): 15 to 16 s each on 4 vCPUs, summing to 92 s.", "Together these used 68 vCPU-minutes."]}}